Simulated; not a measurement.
{"formula": "C10H18N2O7", "space_group": "Pc", "property": "band gap under pressure", "method": {"name": "r²SCAN+rVV10, from cells of slightly less and more volume with the shape and atoms relaxed, at 0 K", "program": "dft", "known_error": "In our tests of r²SCAN on nine mostly stiff crystals without moments, the gap's dE/d ln V was on average 1.0 eV from the measured one and its dE/dP 7 meV per GPa, though a soft crystal's error per GPa can be many times that."}, "notes": ["Its molecules, chains or layers are only weakly bound to one another, so the modulus, and any slope per GPa, is rough.", "The remaining notes are on the crystal's structure and ground state.", "The gap in r²SCAN+rVV10 is typically 20 to 30% too narrow, by our tests."], "caution": "Some of these results are doubtful; see the notes after them.", "values": {"gap_slope_with_pressure_meV_per_GPa": -9.4, "gap_slope_with_log_volume_eV": 0.21, "least_direct_gap_slope_with_log_volume_eV": -0.38, "hydrostatic_bulk_modulus_GPa": 22.6}, "structure": {"cell": {"a": 7.043, "b": 8.059, "c": 10.266, "beta": 105.71}, "sites": [["C", "2a", 0, 0.0201, 0], ["C", "2a", 0.0964, 0.1317, 0.9198], ["C", "2a", 0.2493, 0.4444, 0.1336], ["C", "2a", 0.2821, 0.3743, 0.2753], ["C", "2a", 0.4901, 0.0973, 0.7612], ["C", "2a", 0.516, 0.2171, 0.4533], ["C", "2a", 0.6304, 0.4606, 0.3422], ["C", "2a", 0.6625, 0.1207, 0.8877], ["C", "2a", 0.7229, 0.152, 0.509], ["C", "2a", 0.7851, 0.4278, 0.2666], ["H", "2a", 0.0358, 0.2576, 0.91], ["H", "2a", 0.0817, 0.0963, 0.5235], ["H", "2a", 0.1575, 0.1217, 0.748], ["H", "2a", 0.1841, 0.268, 0.2721], ["H", "2a", 0.252, 0.1407, 0.9763], ["H", "2a", 0.2522, 0.4659, 0.3457], ["H", "2a", 0.4065, 0.1181, 0.4301], ["H", "2a", 0.4816, 0.2972, 0.5295], ["H", "2a", 0.5169, 0.2351, 0.2554], ["H", "2a", 0.5453, 0.4292, 0.8023], ["H", "2a", 0.6121, 0.1566, 0.9754], ["H", "2a", 0.7008, 0.4813, 0.4495], ["H", "2a", 0.7321, 0.0913, 0.6051], ["H", "2a", 0.7519, 0.2214, 0.8648], ["H", "2a", 0.7993, 0.0892, 0.3356], ["H", "2a", 0.8312, 0.2516, 0.5279], ["H", "2a", 0.9914, 0.0786, 0.0939], ["H", "2a", 0.9904, 0.4761, 0.6514], ["O", "2a", 0.0713, 0.0588, 0.7908], ["O", "2a", 0.0776, 0.4871, 0.5817], ["O", "2a", 0.3748, 0.4311, 0.0723], ["O", "2a", 0.3717, 0.2167, 0.7345], ["O", "2a", 0.4829, 0.0324, 0.1924], ["O", "2a", 0.8283, 0.2822, 0.2457], ["O", "2a", 0.8592, 0.4421, 0.7308], ["N", "2a", 0.4903, 0.3178, 0.3271], ["N", "2a", 0.7927, 0.0273, 0.4235]], "relaxed_in": "r²SCAN+rVV10", "starting_structure": "a measured one from the Crystallography Open Database"}, "ground_state": {"method": "r²SCAN+rVV10", "program": "dft", "energy_above_hull_meV_per_atom": 168, "band_gap_eV": 5.32, "magnetic_order": "none"}, "notes_on_the_results": {"notes": ["With 2% less and more volume (steps of 0.02 in ln V), and the shape and atoms relaxed, the pressure changes by +0.49 and −0.42 GPa, which is a bulk modulus of 22.6 GPa. Each 1% of volume changes a by 0.30%, b by 0.34% and c by 0.33%, and the angles too.", "The r²SCAN+rVV10 gap changes by −5 meV when squeezed and by +3 meV when stretched, so dE/d ln V is 0.21 eV and dE/dP is −9.4 meV per GPa.", "The least direct gap changes by +7 meV when squeezed and by −8 meV when stretched, so its dE/d ln V is −0.38 eV and its dE/dP is 17.0 meV per GPa.", "A slope of under 1 eV in the volume is within the method's error, so even its sign is unsure."]}, "run_times": {"this_property": ["r²SCAN+rVV10 relaxation in a fixed cell, 7 runs (74 atoms, 72 k-points): from 35 s (1 step) to 2.6 min (9 steps) on 16 vCPUs (AMD EPYC), summing to 12 min.", "r²SCAN+rVV10 single point with band energies, 3 runs (74 atoms, 24 k-points, bands at 50 k-points): 33 to 44 s each on 16 vCPUs (AMD EPYC), summing to 2.0 min.", "Together these used 3.6 vCPU-hours."]}}